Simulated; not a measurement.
{"formula": "KMoSbO5", "space_group": "P2_1/c", "property": "relaxed structure and formation energy", "method": {"name": "r²SCAN", "program": "dft", "known_error": "On oxides and halides in our tests, it missed measured formation enthalpies by 0.07 eV per atom and volumes by 1% on average. Its competing phases and elements may have used any of our builds. Put on one zero, their energies agreed within 0.13 meV per atom in nine of ten, but about one magnetic run in fifty ended in another state."}, "notes": ["A learned potential took the relaxation's first steps, and DFT finished it. No distortion of lower symmetry was looked for, except any that an order of spins or orbitals brings, so the crystal may be unstable against one.", "The values with spin–orbit coupling rest on a further run, with no atom moved. All the others leave it out.", "The hull is built from a list of measured and predicted phases of these elements, in the same method. Most of those were relaxed by a learned potential and then loosely by DFT, which in a few left the potential's cell as it was.", "In our tests the cohesive energies of 22 transition metals missed by 0.4 eV per atom on average, and a compound carries its elements' errors in proportion.", "A label such as O1 counts that element's sites, in the structure's order.", "The formation energy is relative to bcc K, bcc Mo, rhombohedral Sb and O₂ molecules.", "Our list of phases has no other structure of this formula, so none was compared.", "In a wide-gap oxide of Ti, V, Nb, Ta, Mo or W, the gap in r²SCAN is typically 0 to 15% below the measured edge of absorption, by our tests."], "values": {"formation_energy_eV_per_atom": -1.992, "energy_above_hull_meV_per_atom": 0, "cohesive_energy_eV_per_atom": 4.9, "band_gap_eV": 3.67, "gap_is_direct": false, "least_direct_gap_eV": 3.7, "density_g_per_cm3": 3.94, "volume_Å3_per_atom": 17.75, "magnetic_order": "none", "formation_energy_with_spin_orbit_eV_per_atom": -1.987, "band_gap_with_spin_orbit_eV": 3.67, "least_direct_gap_with_spin_orbit_eV": 3.69, "dimensions_of_bonding": 3, "is_polar": false, "nearest_neighbours_Å": {"Mo–O": 1.73, "Sb–O": 1.97, "K–O": 2.69}, "neighbours": {"K": "7 O at 2.69 to 2.96 Å", "Mo": "4 O at 1.73 to 1.81 Å [MoO₄ tetrahedron]", "Sb": "4 O at 1.97 to 2.22 Å [SbO₄, all to one side, with angles of 83 to 163°]", "O1 and O2": "1 Mo at 1.73 to 1.74 Å and 2 K at 2.69 to 2.80 Å", "O3": "1 Mo at 1.81 Å, 1 Sb at 2.19 Å (Mo–O–Sb 132°) and 1 K at 2.84 Å", "O4": "2 Sb at 1.97 and 1.98 Å (122° apart) and 2 K at 2.77 and 2.96 Å", "O5": "1 Mo at 1.80 Å and 1 Sb at 2.22 Å (Mo–O–Sb 162°)"}, "shortest_distances_of_other_pairs_Å": {"Sb–Sb": 3.45, "Mo–Sb": 3.66, "K–K": 3.7, "K–Sb": 3.8, "K–Mo": 3.9}, "lowest_mixture_of_other_formulas": [{"formula": "K2Mo2O7", "space_group": "P-1", "share_of_atoms": 0.688, "formation_energy_eV_per_atom": -2.25, "structure_is_from": "the Materials Project"}, {"formula": "Sb2O3", "space_group": "Fd-3m", "share_of_atoms": 0.312, "formation_energy_eV_per_atom": -1.406, "structure_is_from": "the Materials Project"}], "energy_above_that_mixture_meV_per_atom": -6}, "structure": {"cell": {"a": 9.209, "b": 11.311, "c": 5.721, "beta": 107.58}, "sites": [["K", "4e", 0.1108, 0.1463, 0.0437], ["Mo", "4e", 0.2128, 0.5885, 0.0679], ["Sb", "4e", 0.4655, 0.1645, 0.7849], ["O", "4e", 0.0592, 0.6507, 0.14], ["O", "4e", 0.1643, 0.5685, 0.7532], ["O", "4e", 0.2622, 0.0537, 0.7179], ["O", "4e", 0.3577, 0.2385, 0.4668], ["O", "4e", 0.3796, 0.6805, 0.1668]], "relaxed_in": "r²SCAN", "before_relaxation": {"source": "a calculated one from the Materials Project", "space_group": "P2_1/c", "cell": {"a": 9.306, "b": 11.722, "c": 5.829, "beta": 107.91}, "sites": [["K", "4e", 0.1074, 0.144, 0.043], ["Mo", "4e", 0.2167, 0.587, 0.0722], ["Sb", "4e", 0.463, 0.1687, 0.785], ["O", "4e", 0.0606, 0.6482, 0.1387], ["O", "4e", 0.1687, 0.5668, 0.7574], ["O", "4e", 0.2673, 0.0521, 0.7242], ["O", "4e", 0.3517, 0.2382, 0.4641], ["O", "4e", 0.3831, 0.6791, 0.1731]]}}, "notes_on_the_results": {"notes": ["Through its 4 O, Mo shares corners with 2 Sb. Through its 4 O, Sb shares corners with 2 Mo and 2 Sb (Sb–O–Sb 122°). That count leaves out K.", "The relaxed crystal is itself among the listed phases, one from the Materials Project, and the Materials Project or the COD lists a sample in its space group.", "No moments survive from a start with parallel spins.", "The band gap is indirect, from a point near k = (0.34, 0, 0.22) to a point near k = (0.07, 0.39, −0.01). The least direct gap lies at a point near k = (0.49, 0.34, 0.01). Here k is in the reciprocal axes of the conventional cell."]}, "run_times": {"relaxation_and_ground_state": ["The learned potential PET-MAD, first guess at the structure, which DFT may not use (32 atoms): 14 s on 4 vCPUs (AMD EPYC).", "r²SCAN single point, 2 runs (32 atoms): 15 s (24 k-points, spin-polarised) and 17 s (72 k-points) on 16 vCPUs (AMD EPYC).", "r²SCAN single point (32 atoms, 12 k-points): 18 s on 4 vCPUs (AMD EPYC).", "r²SCAN relaxation (32 atoms, 24 k-points, 8 steps): 17 s on 16 vCPUs (AMD EPYC).", "r²SCAN single point with band energies, 3 runs (32 atoms, 24 k-points): from 14 s (bands at 27 k-points) to 34 s (bands at 76 k-points) on 16 vCPUs (AMD EPYC), summing to 65 s.", "r²SCAN+SOC single point with band energies (32 atoms, 12 k-points, bands at 16 k-points): 31 s on 16 vCPUs (AMD EPYC).", "Together these used 41 vCPU-minutes."]}}